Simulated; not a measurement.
{"formula": "Ca2Ge3O8", "space_group": "C2/m", "property": "point defect", "of": {"defect": "Cl on O's site", "site": ["O", "4i", 0.3948, 0, 0.5387]}, "method": {"name": "HSE06 supercell at one k-point, with the atoms held where r²SCAN left them after a search in PBEsol, and corrected for its size", "program": "VASP 6.6.1, with our DFT code for the band gap and the permittivities, and pydefect 0.10.1 for the correction"}, "notes": ["Only the nearest neighbours are listed, so longer bonds may be left out.", "The remaining notes are on the crystal's structure and ground state.", "The gap in r²SCAN is typically 20 to 30% too narrow, by our tests."], "caution": "Some of these results are doubtful; see the notes after them.", "structure": {"cell": {"a": 11.143, "b": 5.88, "c": 4.92, "beta": 110.17}, "sites": [["Ca", "4i", 0.2771, 0, 0.8354], ["Ge", "2a", 0, 0, 0], ["Ge", "4h", 0, 0.2642, 0.5], ["O", "4i", 0.0972, 0, 0.4031], ["O", "4i", 0.3948, 0, 0.5387], ["O", "8j", 0.0983, 0.2205, 0.8899]], "relaxed_in": "r²SCAN", "starting_structure": "a calculated one from the Open Quantum Materials Database"}, "values": {"host_band_gap_eV": 5.06, "stable_charges": null, "transition_levels": [{"charges": "+1/-1", "above_valence_band_eV": null, "below_conduction_band_eV": null}]}, "ground_state": {"method": "r²SCAN", "program": "our DFT code", "energy_above_hull_meV_per_atom": 18, "magnetic_order": "none"}, "notes_on_the_results": {"notes": ["Charges from +1 to −1 were calculated, in a supercell of 78 atoms whose images lie 9.8 Å apart. There, at one mean-value k-point, away from Γ, VASP relaxed 13 defect structures with PBEsol, and then, with r²SCAN, the best at each charge that the defect held. A relaxation stops, often at its first step in the second functional, once it is predicted to gain under 4 meV more in the first or 8 meV in the second, and that gain is counted. One that runs out of steps may have up to 50 meV left. The size correction (after Kumagai and Oba) uses a static permittivity of 8.2 to 12.4 by axis. Of three sites it is on the one that is lowest at a charge of +1, by 0.75 and 0.76 eV in PBEsol. Its other charges were started only there, and on another site its levels may differ.", "VASP then ran HSE06 on three of the defect's structures and on the perfect cell, with the atoms held. Those are the states that were stable in r²SCAN or might become so, and the hybrid hasn't tested any other charge. The valence-band top is the perfect cell's highest level, moved by r²SCAN's step from its k-point to the true top, and the gap of 5.1 eV is HSE06's by our DFT code.", "As the Fermi level rises through the gap, the defect's charge seems to go from +1 to −1. (+1/−1) isn't settled: at a charge of 0, the study in r²SCAN, with self-interaction taken out, traps its electron, and the hybrid binds it less than that study does, and by under 0.6 eV if at all, on a structure from that study. Whatever that state's energy, the charges +1 and −1 cross 4.55 eV above the valence-band top and 0.51 eV below the conduction-band bottom, so the donor level is at least that deep. The charge of −1 may not be stable at all, since the state at a charge of 0 may lie lower.", "Counting from the valence-band top, the study from r²SCAN's energies, in the same gap, has (+1/0) at 4.17 eV; (0/−1) unsettled at 4.88 eV. That study's energy at a charge of 0 isn't plain r²SCAN's, whose self-interaction tends to spread a carrier. The trapped electron's energy is taken from its orbital, as calculated in the same structure without that carrier. Not all of that study's levels are settled.", "At a charge of +1, it has 2 Ge at 2.43 Å, 4 Ca at 2.58 to 3.40 Å and 4 O at 2.70 to 2.90 Å, where O had 2 Ge at 1.87 Å, 2 Ca at 2.27 to 3.25 Å and 3 O at 2.50 to 2.70 Å, and lies 0.5 Å off the site. At a charge of −1, it has 2 Ge at 2.36 to 2.78 Å, 3 O at 2.55 to 2.76 Å and 3 Ca at 2.56 to 2.98 Å, where O had 2 Ge at 1.87 Å, 1 Ca at 2.27 Å and 2 O at 2.70 to 2.95 Å, and lies 1.0 Å off the site.", "With self-interaction taken out, the study in r²SCAN traps an electron 0.89 eV from the conduction-band bottom, at a charge of 0. Methods can differ by half an eV or more on such a carrier, even on one structure.", "These further numbers aren't settled. A state at a charge of 0 isn't counted, since a carrier is bound less than in r²SCAN with its self-interaction taken out. If it is counted, then by HSE06's own states, at +1, 0 and −1, the metastable (+1/0) lies 0.27 eV below the conduction-band bottom.", "HSE06 often makes so wide a gap too narrow, by a few tenths of an eV or, in the widest, by over 2 eV, so levels may lie further from one edge or both than is given, and one just inside the true gap may be missed."], "on_the_method": {"known_error": "Twenty donors' levels were 0.13 eV from measured ones on average, but the eight deeper than 0.1 eV were 0.3 off and the worst 1.2."}}, "run_times": {"this_property": ["Our DFT code, r²SCAN single point (13 atoms, 60 k-points): 5 s on 4 vCPUs (Intel Xeon).", "Our DFT code, HSE06 single point with band energies (13 atoms, 32 k-points, bands at 4 k-points): 42 s on 16 vCPUs (AMD EPYC).", "Our DFT code, r²SCAN single point with band energies (13 atoms, 135 k-points, bands at 4 k-points): 11 s on 4 vCPUs (AMD EPYC).", "Our DFT code, r²SCAN DFPT Γ-point phonons, permittivity and Born charges with their ground state (13 atoms, 60 k-points, further k-points of its own for the field's response): 46 s on 4 vCPUs (Intel Xeon 6975P-C).", "pydefect, finite-size charge corrections, 17 runs: 2 to 4 s each on 4 vCPUs (AMD EPYC), summing to 44 s.", "Its runs, timed or not, include those on the perfect crystal, and the semilocal search for the defect's structures."]}}